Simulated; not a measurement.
{"formula": "ZnWN2", "space_group": "P6_3mc", "property": "Seebeck coefficient against doping and temperature", "of": {"carriers": "holes"}, "method": {"name": "Boltzmann equation at a constant relaxation time, on HSE06's bands with spin–orbit coupling", "program": "The DFT code and BoltzTraP2 26.3.1", "known_error": "In our tests on five undoped semimetals at 300 K, it had the wrong sign in two, and missed the measured coefficients by 8 to 79 μV/K, while it gave another, Fe₂VAl, a false gap of about 1 eV. In later tests with the DFT code on ScAs and WSi₂, whose bands overlap by over 1 eV, it had the right signs, and missed their small coefficients by up to 7 μV/K. In our tests on 16 doped crystals with gaps under 1 eV in r²SCAN, it missed 66 measured coefficients by 20 μV/K in the median, and nine in ten by under 70. Our tests had bands that were fitted to HSE06's levels at fewer k-points. Our checks add no k-points between the lines that a note describes, so a value can occasionally be off by several times what they show, above all where many bands cross near an edge, as in a supercell."}, "notes": ["Each mass is that of one parabolic band with as many holes and the same conductivity or Seebeck coefficient. Those are of the holes alone, and count the undoped crystal's own among them.", "The values without an axis are for grains of all orientations side by side.", "While one sign of carrier conducts, the coefficient depends on how the relaxation time changes with energy, and not on its length. The second set of values has scattering in proportion to the density of states, which in doped crystals missed measurements by more, nearly always falling short, and sometimes had the wrong sign.", "The highest power factor is sought among the dopings of 10¹⁷ to 10²¹ per cm³ that give the coefficient the carriers' own sign, and leave the Fermi level within 0.5 eV of the gap.", "Doping only moves the Fermi level in the static crystal's bands, which is crude at 10²¹ per cm³. Phonon drag and polarons are left out, and whether the crystal can be so doped or so heated isn't calculated."], "caution": "Some of these results are doubtful; see the notes after them.", "values": {"net_doping_per_cm3": [1e+18, 1e+19, 1e+20, 1e+21], "seebeck_coefficient_microvolt_per_K": {"300 K": [399, 208, 64, null], "600 K": [45, 269, 118, null], "900 K": [-75, 82, 156, null]}, "seebeck_coefficient_with_scattering_by_density_of_states_microvolt_per_K": {"300 K": [359, 171, null, null], "600 K": [258, 241, 82, null], "900 K": [166, 204, 116, null]}, "seebeck_coefficient_by_axis_microvolt_per_K": {"a": {"300 K": [401, 209, 64, null], "600 K": [116, 275, 118, null], "900 K": [-9, 130, 157, null]}, "c": {"300 K": [null, null, null, null], "600 K": [null, 259, 118, null], "900 K": [-153, 14, 154, null]}}, "conductivity_over_relaxation_time_1e18_per_ohm_m_s": {"300 K": [0.058, 0.59, 5.7, null], "600 K": [0.18, 0.6, 5.6, null], "900 K": [1.0, 1.1, 5.5, null]}, "conductivity_over_relaxation_time_by_axis_1e18_per_ohm_m_s": {"a": {"300 K": [0.054, 0.55, 5.4, null], "600 K": [0.15, 0.56, 5.3, null], "900 K": [0.83, 0.99, 5.2, null]}, "c": {"300 K": [null, null, 6.3, null], "600 K": [0.24, 0.68, 6.2, null], "900 K": [1.4, 1.4, 6.2, null]}}, "undoped_seebeck_coefficient_microvolt_per_K": {"300 K": null, "600 K": -102, "900 K": -95}, "undoped_seebeck_coefficient_with_scattering_by_density_of_states_microvolt_per_K": {"300 K": 266, "600 K": 193, "900 K": 157}, "undoped_seebeck_coefficient_by_axis_microvolt_per_K": {"a": {"300 K": -2, "600 K": -22, "900 K": -28}, "c": {"300 K": null, "600 K": -194, "900 K": -172}}, "undoped_conductivity_over_relaxation_time_1e18_per_ohm_m_s": {"300 K": 0.002, "600 K": 0.18, "900 K": 1.0}, "undoped_conductivity_over_relaxation_time_by_axis_1e18_per_ohm_m_s": {"a": {"300 K": 0.0016, "600 K": 0.14, "900 K": 0.83}, "c": {"300 K": 0.0028, "600 K": 0.25, "900 K": 1.4}}, "undoped_carriers_of_each_sign_per_cm3": {"300 K": 1.5e+16, "600 K": 1.4e+18, "900 K": 8.6e+18}, "fermi_level_below_the_valence_band_top_eV": {"300 K": [-0.05, 0.01, 0.16, null], "600 K": [-0.13, -0.04, 0.15, null], "900 K": [-0.12, -0.08, 0.12, null]}, "conductivity_mass_in_electron_masses": {"300 K": [0.48, 0.48, 0.49, null], "600 K": [0.49, 0.49, 0.5, null], "900 K": [0.5, 0.5, 0.51, null]}, "seebeck_mass_in_electron_masses": {"300 K": [0.48, 0.48, 0.47, null], "600 K": [0.47, 0.47, 0.48, null], "900 K": [0.48, 0.48, 0.48, null]}, "highest_power_factor_over_relaxation_time_1e10_W_per_m_K2_s": {"300 K": 2.9, "600 K": null, "900 K": 14}, "doping_at_that_power_factor_per_cm3": {"300 K": 3e+19, "600 K": null, "900 K": 2e+20}, "seebeck_coefficient_at_that_power_factor_microvolt_per_K": {"300 K": 137, "600 K": null, "900 K": 124}, "gap_of_these_bands_eV": 0.35}, "structure": {"cell": {"a": 2.917, "c": 11.454}, "sites": [["Zn", "2b", "1/3", "2/3", 0], ["W", "2b", "1/3", "2/3", 0.23], ["N", "2b", "1/3", "2/3", 0.6132], ["N", "2b", "1/3", "2/3", 0.8362]], "relaxed_in": "r²SCAN", "starting_structure": "a guess, made by putting other elements into another crystal's structure, and relaxing or resizing it with learned potentials"}, "ground_state": {"method": "r²SCAN", "program": "dft", "energy_above_hull_meV_per_atom": 12, "magnetic_order": "none"}, "notes_on_the_results": {"notes": ["HSE06's levels were calculated at every k-point. A rough fit to them, from r²SCAN's bands, served only to choose the first of those k-points.", "The bands have a gap of 0.35 eV, against an overlap of 0.06 eV in r²SCAN with spin–orbit coupling.", "Within 0.3 eV of their top, the valence bands have maxima at Γ (one valley).", "The sums count the calculated bands' states within 1.2 eV of the band edges, with BoltzTraP2's limit on the Fermi function's argument (fd._FD_XMAX) set to 60. For the second set, our script finds the mean squared velocity at each energy in bins of 0.005 meV, on up to eight randomly shifted k-meshes.", "BoltzTraP2 interpolated the bands from 471 k-points that symmetry leaves distinct, and misses further points near the edges by about 2 meV. The crystal's lattice planes lie up to 11.5 Å apart, so each k-point near a band edge was put on a line of 16 across the zone, at right angles to those planes. As a check, the sums were repeated with lines of half as many, and with a Fourier series that is smoother from one line to the next, each time with other random shifts. That changes the given tables of Seebeck coefficients and conductivities by 5% or less, with a coefficient's size taken as at least 86 μV/K and at most 500. Any that it changes by over 5%, or doesn't give, is null, as is an axis's coefficient wherever its conductivity is. So is any mass or power factor that rests on one, or itself changes by over 10%, or whose best doping isn't settled.", "If the real crystal has a gap, even HSE06 may leave it too narrow or closed, since the structure was relaxed without one, which can move the bonds that set it.", "The undoped crystal's own electrons and holes change the coefficient by 10 μV/K or more up to 10¹⁹ per cm³ at 600 K and up to 10¹⁹ at 900 K, and the second set's often at heavier doping and lower temperature too. Those values, of which some even have their sign reversed, hang on the gap, and on giving electrons and holes the same relaxation time.", "The undoped values hang on the gap, and the coefficient above all on the assumption that electrons and holes have the same relaxation time. At 600 and 900 K the two sets disagree even in its sign, so the bands alone don't settle it. At 300 K they hold only for a perfect crystal, since a real one's defects can outnumber so few carriers.", "A Seebeck coefficient is also null where the Fermi level would lie over 0.5 eV beyond the gap, which wasn't calculated.", "The remaining notes are on the crystal's structure and ground state.", "The ground state's bands, in r²SCAN, touch or overlap only slightly, and that functional can close a real gap."]}, "run_times": {"this_property": ["r²SCAN+SOC single point with band energies, 4 runs (8 atoms, 784 k-points): from 13 s (bands at 16 k-points) to 26 s (bands at 115 k-points) on 16 vCPUs, summing to 74 s.", "Gaussian-process model of a hybrid's correction to the bands, 3 runs: 1 s each on 4 vCPUs (AMD EPYC), summing to 3 s.", "HSE06+SOC single point with band energies, 6 runs (8 atoms, 98 k-points, light settings): from 85 s (bands at 13 k-points) to 11 min (bands at 148 k-points) on 16 vCPUs, summing to 34 min.", "BoltzTraP2, band interpolation and Boltzmann transport, 3 runs (8 atoms, 8 bands): from 24 s to 29 s (both of those: 471 irreducible k-points) on 4 vCPUs (Intel Xeon), summing to 80 s.", "BoltzTraP2, band interpolation and search for valleys (8 atoms, 8 bands, 168 irreducible k-points): 7 s on 4 vCPUs (Intel Xeon).", "Together these used 9.5 vCPU-hours."]}}